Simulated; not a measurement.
{"material": "amorphous SiO₂/largely crystalline HfO₂ with an oxide layer of 50% Ba and 50% Ca", "family": "dipole layers between amorphous silica and largely crystalline hafnia", "design": {"dopant": "Ca", "codopant": "Ba", "share": 50}, "added_cations_1e14_per_cm2": {"Ba": 3.63, "Ca": 3.63}, "method": "Learned potentials made this structure. NEP89 quenched the two films, and PET-MAD relaxed them, and then, with every mass set to 25 u, melted the middle of the stack at 5000 K, held it at 3200 K for 4.5 ps, cooled it to 1400 K in 9 ps and then to 100 K, and relaxed it. r²SCAN at 500 eV (PAW, Γ point, dipole correction) then relaxed it for up to 12 steps, towards 0.12 eV/Å. Atoms tagged 0 stayed where the potentials put them, and those tagged 2 moved as one body. The undoped stacks' and crystalline oxides' values were calculated beforehand in the DFT code, with the same PAW files. A threshold shift is the vacuum step of a blank, which is the same stack with a layer of HfO₂, less this stack's.", "check_against_measurements": "This method missed its check: for six elements, differences between mean shifts were 0.32 V off, where 0.25 was allowed and predicting no change gives 0.44. That supports a large change's direction, and not its size. The other quantities are unchecked. No measured shift was compared for Ba. No measured shift was compared for Ca.", "limits": "There is no silicon channel, gate metal or fixed charge, and the layer was put at the interface by hand. The potentials have no explicit long-range electrostatics. PET-MAD's energies favour large dipoles more than r²SCAN's do, so it probably exaggerates differences between layers. The slab's free faces can set its gap. The melt's height is fixed by an assumed volume for each oxide, which the added thickness mostly repeats.", "note": "This is one small glass. Its step scatters from glass to glass by 0.6 to 1.2 V, depending on the layer, so only the mean of many is a prediction. A state's shares are as the DFT code divides it among the atoms, and another division would give other shares.", "zero_of_the_shifts": "The blank only adds HfO₂ to HfO₂, which should shift nothing, yet its vacuum step lies 0.26 ± 0.05 V from that of the stack with no layer, for an unknown cause. So the zero of these shifts is unsure by about that much, and those from the blank were mostly more negative than the measured ones.", "threshold_shift_of_all_cells_V": {"mean": -1.093, "standard_error": 0.077, "cells": 128, "mean_from_the_stack_with_no_layer": -0.828}, "r2SCAN": {"vacuum_step_hafnia_less_silica_eV": 0.703, "slab_gap_eV": 3.605, "highest_filled_state_shares": {"O": 0.95, "Si": 0.0, "Hf": 0.04, "Ca": 0.0, "Ba": 0.0}, "lowest_empty_state_shares": {"O": 0.69, "Si": 0.2, "Hf": 0.01, "Ca": 0.09, "Ba": 0.01}, "threshold_shift_V": -1.477, "largest_force_left_eV_per_angstrom": 0.103, "dopants": {"Ba": {"effective_coordination_number": 5.73, "oxygen_bond_angstrom": 2.703, "share_of_its_oxygens_on_Si": 0.58, "share_of_its_oxygens_on_Hf": 0.47}, "Ca": {"effective_coordination_number": 5.0, "oxygen_bond_angstrom": 2.292, "share_of_its_oxygens_on_Si": 0.56, "share_of_its_oxygens_on_Hf": 0.56}}, "Si_O_Si_bridges": 43, "oxygens_on_one_Si": 11, "O_O_bonds": 0}, "structure_from_the_learned_potentials": {"cell_angstrom": [10.5, 10.5, 29.0], "elements": "O O O O O O Si O O O O Si O Si O O O O O O Si Si O O O Si O O Si Si O O Si O O O Si Si O O O Si O Si O Si O O O O O Si Si Si O O Si Si O Si O Si O Si O O O Si O O O Si O O O Hf O O O Hf Hf Hf O O O Hf Hf O O O O O O O O O O O Hf O O Hf O Hf O Hf O O Hf Hf O O Hf O O Hf Hf Hf O O O O O Hf Hf Hf O O O O O O Hf O O O Hf Hf O O Hf Hf O O Ca O Ba O O O O Ca Ca O O Ba Ca O Ba Ba", "tags": "1000110101101101010001000110101111010011010010111001100011011011001000101211222212112122121222211111122121122121211221122221211112122112111222121111111111111111", "positions_angstrom": [[0.136, 4.643, 12.793], [0.661, 9.747, 8.102], [6.392, 0.08, 5.838], [7.056, 6.276, 7.727], [5.534, 10.446, 14.321], [6.649, 4.468, 9.703], [3.548, 4.322, 8.349], [0.856, 2.54, 11.307], [1.014, 5.761, 5.479], [0.344, 7.196, 10.573], [1.524, 8.49, 12.72], [2.032, 4.522, 5.778], [2.305, 8.612, 10.007], [6.648, 9.953, 9.764], [0.21, 8.219, 5.984], [8.842, 2.156, 9.406], [8.786, 9.761, 6.827], [3.573, 5.35, 9.57], [6.623, 9.384, 8.252], [3.448, 2.837, 8.996], [7.683, 5.137, 8.658], [1.047, 1.053, 11.965], [4.848, 4.446, 7.38], [6.923, 8.059, 5.902], [3.56, 4.6, 5.126], [10.34, 6.104, 9.493], [5.272, 6.168, 11.256], [0.083, 6.417, 7.891], [1.65, 9.968, 9.375], [8.781, 2.547, 7.852], [4.869, 7.216, 15.546], [2.962, 6.74, 11.498], [8.713, 1.284, 13.262], [8.088, 10.378, 13.773], [0.452, 0.403, 5.724], [2.482, 4.416, 12.019], [10.4, 6.648, 6.281], [6.131, 1.59, 6.405], [0.596, 4.747, 10.018], [7.426, 0.543, 16.175], [1.228, 3.154, 5.329], [3.758, 5.262, 11.265], [7.602, 1.926, 6.964], [0.953, 1.858, 6.29], [6.433, 1.122, 9.848], [5.069, 4.354, 5.773], [8.744, 5.915, 9.63], [5.562, 9.302, 10.689], [4.833, 3.916, 11.547], [2.431, 1.623, 6.9], [10.278, 2.245, 7.344], [0.928, 4.115, 11.476], [8.0, 1.235, 10.386], [3.51, 1.493, 8.092], [5.62, 2.829, 5.453], [5.017, 1.381, 7.558], [6.392, 7.178, 16.046], [6.228, 4.808, 11.279], [8.871, 6.285, 5.794], [1.679, 7.766, 11.351], [0.869, 0.185, 10.565], [7.275, 6.494, 6.136], [7.334, 4.748, 12.368], [6.979, 10.062, 14.954], [2.263, 4.556, 7.39], [8.531, 4.134, 7.72], [8.227, 10.112, 10.243], [10.399, 9.663, 6.657], [6.222, 5.468, 5.381], [3.064, 0.186, 8.901], [10.245, 0.892, 12.921], [7.186, 9.444, 6.716], [0.115, 9.026, 19.217], [4.026, 10.298, 23.861], [4.1, 1.432, 20.237], [5.953, 7.919, 19.666], [9.262, 2.651, 21.86], [7.522, 7.858, 23.816], [7.528, 10.3, 23.864], [5.773, 3.899, 23.444], [5.771, 2.99, 19.682], [7.525, 1.24, 22.339], [7.5, 1.569, 20.252], [5.336, 9.45, 18.594], [4.023, 2.605, 23.811], [0.709, 0.291, 18.582], [4.028, 6.485, 22.338], [9.275, 0.121, 22.05], [1.772, 6.671, 18.079], [4.022, 5.048, 23.869], [0.562, 1.51, 20.258], [2.268, 2.645, 21.858], [0.528, 5.045, 23.874], [9.27, 7.899, 21.858], [5.777, 0.122, 22.046], [7.637, 4.011, 19.749], [6.362, 7.055, 17.764], [7.698, 8.996, 19.745], [2.207, 3.119, 19.786], [9.126, 3.942, 17.518], [0.495, 6.734, 20.338], [5.778, 9.15, 23.436], [5.771, 2.648, 21.856], [1.549, 4.394, 14.362], [7.523, 5.05, 23.873], [9.219, 2.745, 19.723], [5.964, 4.18, 17.878], [0.518, 2.603, 23.814], [9.272, 3.9, 23.448], [4.078, 0.448, 18.436], [5.777, 5.369, 22.054], [2.314, 1.64, 18.424], [7.525, 6.488, 22.344], [0.741, 2.808, 15.048], [5.683, 1.68, 18.181], [2.279, 9.147, 23.436], [0.529, 6.482, 22.341], [9.224, 7.712, 19.768], [0.391, 4.068, 19.597], [2.284, 7.894, 21.852], [7.518, 2.606, 23.816], [4.032, 7.856, 23.809], [9.276, 5.373, 22.061], [2.095, 7.82, 19.647], [4.025, 1.236, 22.336], [0.376, 5.219, 17.709], [2.53, 9.588, 18.786], [7.457, 6.502, 20.116], [9.395, 1.253, 18.35], [0.533, 7.853, 23.808], [3.957, 4.015, 19.728], [2.276, 5.367, 22.051], [9.276, 9.151, 23.441], [3.742, 0.905, 16.409], [1.93, 3.848, 17.579], [0.526, 10.294, 23.867], [7.612, 5.274, 18.114], [2.2, 2.186, 16.381], [4.018, 7.107, 20.01], [2.273, 0.119, 22.048], [0.524, 1.235, 22.341], [2.274, 3.898, 23.444], [3.243, 3.647, 15.175], [5.778, 7.897, 21.852], [8.632, 4.839, 14.062], [7.952, 1.762, 11.882], [3.921, 5.568, 17.34], [7.165, 8.515, 15.497], [7.296, 5.803, 15.84], [0.647, 5.501, 15.668], [2.434, 0.839, 12.71], [7.365, 0.184, 18.42], [4.422, 7.697, 9.84], [9.314, 6.538, 18.118], [0.846, 0.626, 16.59], [5.797, 2.574, 15.755], [9.421, 1.844, 16.188], [8.433, 2.511, 14.272], [3.133, 9.198, 14.643], [4.804, 1.219, 12.046]]}, "structure_after_r2SCAN": {"cell_angstrom": [10.5, 10.5, 29.0], "elements": "O O O O O O Si O O O O Si O Si O O O O O O Si Si O O O Si O O Si Si O O Si O O O Si Si O O O Si O Si O Si O O O O O Si Si Si O O Si Si O Si O Si O Si O O O Si O O O Si O O O Hf O O O Hf Hf Hf O O O Hf Hf O O O O O O O O O O O Hf O O Hf O Hf O Hf O O Hf Hf O O Hf O O Hf Hf Hf O O O O O Hf Hf Hf O O O O O O Hf O O O Hf Hf O O Hf Hf O O Ca O Ba O O O O Ca Ca O O Ba Ca O Ba Ba", "tags": "1000110101101101010001000110101111010011010010111001100011011011001000101211222212112122121222211111122121122121211221122221211112122112111222121111111111111111", "positions_angstrom": [[0.082, 4.667, 12.654], [0.661, 9.747, 8.102], [6.392, 0.08, 5.838], [7.056, 6.276, 7.727], [5.434, 10.552, 14.186], [6.642, 4.474, 9.694], [3.548, 4.322, 8.349], [0.887, 2.544, 11.194], [1.014, 5.761, 5.479], [0.335, 7.186, 10.561], [1.47, 8.517, 12.687], [2.032, 4.522, 5.778], [2.286, 8.611, 9.987], [6.615, 9.967, 9.76], [0.21, 8.219, 5.984], [8.833, 2.143, 9.394], [8.786, 9.761, 6.827], [3.567, 5.366, 9.546], [6.623, 9.384, 8.252], [3.448, 2.837, 8.996], [7.683, 5.137, 8.658], [0.984, 1.085, 11.928], [4.848, 4.446, 7.38], [6.923, 8.059, 5.902], [3.56, 4.6, 5.126], [10.331, 6.104, 9.482], [5.262, 6.201, 11.213], [0.083, 6.417, 7.891], [1.643, 9.972, 9.376], [8.781, 2.547, 7.852], [4.722, 7.298, 15.375], [2.954, 6.767, 11.476], [8.612, 1.384, 13.197], [8.002, 10.463, 13.679], [0.452, 0.403, 5.724], [2.46, 4.442, 11.942], [10.4, 6.648, 6.281], [6.131, 1.59, 6.405], [0.6, 4.737, 9.922], [7.288, 0.656, 16.053], [1.228, 3.154, 5.329], [3.753, 5.292, 11.243], [7.602, 1.926, 6.964], [0.953, 1.858, 6.29], [6.389, 1.132, 9.789], [5.069, 4.354, 5.773], [8.738, 5.926, 9.618], [5.515, 9.322, 10.665], [4.831, 3.958, 11.546], [2.431, 1.623, 6.9], [10.278, 2.245, 7.344], [0.92, 4.116, 11.388], [7.935, 1.266, 10.367], [3.51, 1.493, 8.092], [5.62, 2.829, 5.453], [5.017, 1.381, 7.558], [6.237, 7.278, 15.898], [6.225, 4.849, 11.275], [8.871, 6.285, 5.794], [1.658, 7.775, 11.34], [0.838, 0.177, 10.548], [7.275, 6.494, 6.136], [7.338, 4.829, 12.347], [6.868, 10.165, 14.84], [2.263, 4.556, 7.39], [8.531, 4.134, 7.72], [8.178, 10.142, 10.272], [10.399, 9.663, 6.657], [6.222, 5.468, 5.381], [3.064, 0.186, 8.901], [10.138, 0.998, 12.818], [7.186, 9.444, 6.716], [-0.053, 9.127, 19.052], [3.845, 10.427, 23.713], [3.922, 1.553, 20.089], [5.778, 8.028, 19.519], [9.081, 2.78, 21.711], [7.341, 7.987, 23.667], [7.347, 10.43, 23.716], [5.592, 4.028, 23.295], [5.612, 3.109, 19.538], [7.344, 1.37, 22.19], [7.318, 1.691, 20.102], [5.161, 9.554, 18.441], [3.843, 2.734, 23.662], [0.555, 0.395, 18.446], [3.847, 6.614, 22.19], [9.094, 0.25, 21.902], [1.609, 6.799, 17.912], [3.842, 5.177, 23.721], [0.409, 1.623, 20.11], [2.087, 2.774, 21.71], [0.348, 5.174, 23.725], [9.089, 8.028, 21.71], [5.596, 0.251, 21.898], [7.493, 4.125, 19.588], [6.186, 7.161, 17.605], [7.517, 9.103, 19.607], [2.039, 3.228, 19.646], [8.961, 4.077, 17.31], [0.317, 6.838, 20.178], [5.597, 9.279, 23.288], [5.59, 2.778, 21.707], [1.442, 4.492, 14.261], [7.342, 5.179, 23.725], [9.053, 2.85, 19.599], [5.804, 4.297, 17.741], [0.338, 2.732, 23.666], [9.091, 4.029, 23.3], [3.923, 0.565, 18.303], [5.596, 5.498, 21.906], [2.158, 1.756, 18.269], [7.344, 6.617, 22.195], [0.624, 2.895, 14.892], [5.522, 1.795, 18.039], [2.098, 9.276, 23.288], [0.348, 6.611, 22.193], [9.053, 7.83, 19.623], [0.211, 4.176, 19.434], [2.103, 8.023, 21.703], [7.337, 2.736, 23.668], [3.851, 7.985, 23.661], [9.096, 5.502, 21.913], [1.914, 7.934, 19.496], [3.844, 1.365, 22.188], [0.207, 5.338, 17.583], [2.368, 9.711, 18.66], [7.279, 6.612, 19.95], [9.236, 1.364, 18.224], [0.353, 7.982, 23.66], [3.785, 4.126, 19.57], [2.096, 5.496, 21.903], [9.095, 9.281, 23.293], [3.6, 1.005, 16.266], [1.76, 3.968, 17.427], [0.346, 10.423, 23.719], [7.456, 5.394, 17.969], [2.063, 2.286, 16.246], [3.837, 7.223, 19.85], [2.092, 0.248, 21.899], [0.343, 1.364, 22.192], [2.094, 4.028, 23.296], [3.122, 3.749, 15.064], [5.597, 8.027, 21.703], [8.61, 4.968, 14.079], [7.839, 1.862, 11.826], [3.765, 5.682, 17.231], [7.017, 8.62, 15.375], [7.148, 5.916, 15.691], [0.436, 5.581, 15.504], [2.347, 0.858, 12.709], [7.202, 0.294, 18.296], [4.402, 7.711, 9.814], [9.148, 6.655, 17.969], [0.701, 0.733, 16.456], [5.67, 2.698, 15.621], [9.295, 1.977, 16.098], [8.327, 2.612, 14.191], [3.039, 9.309, 14.649], [4.699, 1.24, 11.991]]}, "run_times": ["melt and quench of 2 cells with the learned potential PET-MAD, 64 runs (160 atoms): 1,966 to 6,242 s each on 4 vCPUs (AMD EPYC, Intel Xeon).", "r²SCAN relaxation, 128 runs (160 atoms): 118 to 1,112 s each on 16 vCPUs (AMD EPYC, Intel Xeon).", "HSE06 single point, 4 runs (160 atoms): 519 to 1,405 s each on 16 vCPUs (AMD EPYC, Intel Xeon)."]}